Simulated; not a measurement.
{"formula": "Sc3V2Si3", "space_group": "P6_3/mcm", "property": "relaxed structure and formation energy", "method": {"name": "r²SCAN", "program": "dft", "known_error": "On magnetic metals in our tests, it missed measured formation enthalpies by 0.08 eV per atom and volumes by 2% on average. Its competing phases and elements may have used any of our builds. Put on one zero, their energies agreed within 0.13 meV per atom in nine of ten, but about one magnetic run in fifty ended in another state."}, "notes": ["A learned potential took the relaxation's first steps, and DFT finished it. No distortion of lower symmetry was looked for, except any that an order of spins or orbitals brings, so the crystal may be unstable against one.", "The hull is built from a list of measured and predicted phases of these elements, in the same method. Most of those were relaxed by a learned potential and then loosely by DFT, which in a few left the potential's cell as it was.", "In our tests the cohesive energies of 22 transition metals missed by 0.4 eV per atom on average, and a compound carries its elements' errors in proportion.", "The states at the Fermi level are averaged over about 0.1 eV.", "The formation energy is relative to hcp Sc (ferromagnetic in r²SCAN, unlike the real metal; the moments lower that metal by about 40 meV per Sc atom), bcc V and diamond Si.", "Our list of phases has no other structure of this formula, so none was compared.", "The relaxed crystal is itself among the listed phases, one from the Materials Project."], "caution": "Some of these results are doubtful; see the notes after them.", "structure": {"cell": {"a": 7.668, "c": 5.23}, "sites": [["Sc", "6g", 0.2448, 0, 0.25], ["V", "4d", "1/3", "2/3", 0], ["Si", "6g", 0.5977, 0, 0.25]], "relaxed_in": "r²SCAN", "before_relaxation": {"source": "a calculated one from the Materials Project", "space_group": "P6_3/mcm", "cell": {"a": 7.65, "c": 5.176}, "sites": [["Sc", "6g", 0.2461, 0, 0.25], ["V", "4d", "1/3", "2/3", 0], ["Si", "6g", 0.5946, 0, 0.25]]}}, "values": {"formation_energy_eV_per_atom": -0.719, "energy_above_hull_meV_per_atom": 25, "cohesive_energy_eV_per_atom": 5.15, "band_gap_eV": 0.0, "states_at_fermi_level_per_eV_per_atom": 0.29, "unenhanced_sommerfeld_coefficient_mJ_per_K2_per_mol_of_atoms": 0.68, "density_g_per_cm3": 4.0, "volume_Å3_per_atom": 16.64, "magnetic_order": "antiferromagnetic", "kind_of_order_is_decided_in_this_method": true, "net_moment_μB_per_formula_unit": 0.0, "dimensions_of_bonding": 3, "is_polar": false, "nearest_neighbours_Å": {"V–V": 2.61, "V–Si": 2.68, "Sc–Si": 2.69}, "neighbours": {"Sc": "5 Si (2 at 2.69, 1 at 2.71 and 2 at 2.88 Å), 6 Sc (4 at 3.22 and 2 at 3.25 Å) and 4 V at 3.23 Å", "V": "2 V at 2.61 Å, 6 Si at 2.68 Å and 6 Sc at 3.23 Å", "Si": "4 V at 2.68 Å and 5 Sc (2 at 2.69, 1 at 2.71 and 2 at 2.88 Å)"}, "shortest_distances_of_other_pairs_Å": {"Si–Si": 3.01}, "lowest_mixture_of_other_formulas": [{"formula": "Sc5Si3", "space_group": "P6_3/mcm", "share_of_atoms": 0.481, "formation_energy_eV_per_atom": -0.81, "structure_is_from": "the Materials Project"}, {"formula": "Sc2V3Si4", "space_group": "P4_12_12", "share_of_atoms": 0.333, "formation_energy_eV_per_atom": -0.78, "structure_is_from": "the Materials Project"}, {"formula": "V3Si", "space_group": "Pm-3n", "share_of_atoms": 0.185, "formation_energy_eV_per_atom": -0.509, "structure_is_from": "the Materials Project"}], "energy_above_that_mixture_meV_per_atom": 25}, "notes_on_the_results": {"notes": ["Only some starts reach its moments, and DFT often gives such a metal moments that the real one lacks, so this one's may not be real.", "In its magnetic order, a distortion shifts atoms by up to 0.01 Å, which is averaged out in the structure that is given.", "It has no gap, as the valence and conduction bands overlap, by at least 0.26 eV."]}, "run_times": {"relaxation_and_ground_state": ["r²SCAN single point, 8 runs (spin-polarised): from 18 s (16 atoms, 200 k-points, light settings) to 3.6 min (32 atoms, 100 k-points, light settings) on 4 vCPUs, summing to 8.3 min.", "r²SCAN single point (32 atoms, 144 k-points, spin-polarised, light settings): 4.4 min on 16 vCPUs (Intel Xeon).", "r²SCAN single point (32 atoms, 144 k-points, spin-polarised, light settings): 5 s on one H100 GPU.", "r²SCAN relaxation (16 atoms, 175 k-points, spin-polarised, 5 steps): 28 s on 4 vCPUs (AMD EPYC 9R45).", "r²SCAN single point, 5 runs (16 atoms): from 10 s (200 k-points, light settings) to 30 s (200 k-points, spin-polarised, light settings) on 4 vCPUs (AMD EPYC), summing to 95 s.", "r²SCAN single point, 9 runs (spin-polarised): from 7 s (16 atoms, 200 k-points, light settings) to 74 s (32 atoms, 180 k-points) on 16 vCPUs (AMD EPYC), summing to 4.8 min.", "r²SCAN relaxation, 4 runs (spin-polarised): from 18 s (16 atoms, 175 k-points, 5 steps) to 68 s (32 atoms, 105 k-points, 6 steps) on 16 vCPUs (AMD EPYC), summing to 2.8 min.", "r²SCAN single point with band energies, 3 runs (32 atoms, 180 k-points, spin-polarised): from 64 s (bands at 20 k-points) to 1.8 min (bands at 104 k-points) on 16 vCPUs (AMD EPYC), summing to 3.9 min.", "Together these used 4.9 vCPU-hours and 5 s of an H100."]}}